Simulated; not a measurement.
{"formula": "Cu4Ge3SiO12", "space_group": "Pmm2", "property": "magnetic ground state among collinear orders", "method": {"name": "r²SCAN+U+rVV10 (U = 3 eV on Cu)", "program": "dft", "known_error": "It can choose the wrong order, or give one to a crystal that really has none, and on three antiferromagnets of divalent Cu in our tests, r²SCAN with a U made the strongest coupling 1.3 to 1.9 times the measured one. Its competing phases and elements may have used one too. Put on one zero, their energies agreed within 0.13 meV per atom in nine of ten, but about one magnetic run in fifty ended in another state."}, "notes": ["The moments are spins alone, and a site's is that within a sphere whose radius is about 0.4 of its atom's shortest bond.", "A label such as Cu1 counts that element's sites, in the structure's order.", "In our tests on ten oxides and oxychlorides of divalent Cu, the gap in r²SCAN with a U missed measured ones by 0.4 eV on average, and was from 1.0 too narrow to 0.4 too wide."], "caution": "Some of these results are doubtful; see the notes after them.", "values": {"magnetic_order": "antiferromagnetic", "kind_of_order_is_decided_in_this_method": true, "net_moment_μB_per_formula_unit": 0.0, "site_moments_μB": {"Cu1": [0.73, -0.73], "Cu2": [0.73, -0.73]}, "list_of_orders": [{"order": "the ground state's order (spins opposed in all of the Cu1–Cu1 pairs at 2.91 Å, all of the Cu2–Cu2 pairs at 4.08 Å, all of the Cu1–Cu1 pairs at 4.13 Å and none at 4.79 Å)", "energy_meV_per_magnetic_atom": -9.0}, {"order": "spins opposed in all of the Cu1–Cu1 pairs at 2.91 Å, all of the Cu2–Cu2 pairs at 4.08 Å, all of the Cu1–Cu1 pairs at 4.13 Å and all at 4.79 Å", "energy_meV_per_magnetic_atom": -8.6}, {"order": "spins opposed in all of the Cu1–Cu1 pairs at 2.91 Å, none of the Cu2–Cu2 pairs at 4.08 Å, all of the Cu1–Cu1 pairs at 4.13 Å and none at 4.79 Å", "energy_meV_per_magnetic_atom": -8.6}, {"order": "parallel spins", "energy_meV_per_magnetic_atom": 0}]}, "structure": {"cell": {"a": 2.917, "b": 16.552, "c": 4.78}, "sites": [["Cu", "2g", 0, 0.1253, 0], ["Cu", "2g", 0, 0.3766, 0.0042], ["Ge", "1c", 0.5, 0, 0.4374], ["Ge", "2h", 0.5, 0.2513, 0.5655], ["Si", "1d", 0.5, 0.5, 0.4165], ["O", "1a", 0, 0, 0.6494], ["O", "1b", 0, 0.5, 0.5904], ["O", "2g", 0, 0.2519, 0.3532], ["O", "2h", 0.5, 0.0856, 0.2254], ["O", "2h", 0.5, 0.1651, 0.7745], ["O", "2h", 0.5, 0.3362, 0.7798], ["O", "2h", 0.5, 0.4194, 0.2236]], "relaxed_in": "r²SCAN+U+rVV10 (U = 3 eV on Cu)", "starting_structure": "a calculated one from the Materials Project"}, "ground_state": {"method": "r²SCAN+U+rVV10", "program": "dft", "energy_above_hull_meV_per_atom": 46}, "notes_on_the_results": {"notes": ["By their coarse meshes of k-points, the list's energies can be several meV off.", "Spins are opposed in all of the Cu1–Cu1 pairs at 2.92 Å and in all of the Cu2–Cu2 pairs at 2.92 Å.", "This is the lowest state found from 35 collinear starts. The list's distances and energies, per Cu, are from rougher runs with fewer k-points, on the structure relaxed from parallel spins. With the two compared states relaxed and with the full k-points, this state lies 9.6 meV per Cu below parallel spins. The list leaves out further states, from −8.4 up.", "The electrons with a U may settle in several states, and this is the lowest that a search found in this cell."]}}